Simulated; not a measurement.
{"formula": "Ti2Ni3CuAl2", "space_group": "P3m1", "property": "relaxed structure and formation energy", "method": {"name": "r²SCAN", "program": "dft", "known_error": "On alloys and other crystals with few anions or none in our tests, it missed measured formation enthalpies by 0.05 eV per atom and volumes by 1.5% on average. Its competing phases and elements may have used any of our builds. Put on one zero, their energies agreed within 0.13 meV per atom in nine of ten, but about one magnetic run in fifty ended in another state."}, "notes": ["A learned potential took the relaxation's first steps, and DFT finished it. No distortion of lower symmetry was looked for, except any that an order of spins or orbitals brings, so the crystal may be unstable against one.", "The hull is built from a list of measured and predicted phases of these elements, in the same method. Most of those were relaxed by a learned potential and then loosely by DFT, which in a few left the potential's cell as it was.", "In our tests the cohesive energies of 22 transition metals missed by 0.4 eV per atom on average, and a compound carries its elements' errors in proportion.", "The states at the Fermi level are averaged over about 0.1 eV.", "A label such as Ti1 counts that element's sites, in the structure's order.", "The formation energy is relative to ω-Ti (lower in r²SCAN than its usual form), ferromagnetic fcc Ni, fcc Cu and fcc Al.", "Our list of phases has no other structure of this formula, so none was compared."], "values": {"formation_energy_eV_per_atom": -0.508, "energy_above_hull_meV_per_atom": 61, "cohesive_energy_eV_per_atom": 4.81, "band_gap_eV": 0.0, "states_at_fermi_level_per_eV_per_atom": 0.37, "unenhanced_sommerfeld_coefficient_mJ_per_K2_per_mol_of_atoms": 0.87, "density_g_per_cm3": 6.1, "volume_Å3_per_atom": 13.26, "magnetic_order": "none", "dimensions_of_bonding": 3, "is_polar": true, "nearest_neighbours_Å": {"Ni–Al": 2.37, "Cu–Al": 2.45, "Ti–Ni": 2.49}, "neighbours": {"Ti1": "5 Ni (1 at 2.49, 1 at 2.57 and 3 at 2.59 Å), 3 Cu at 2.66 Å and 6 Al (3 at 2.97 and 3 at 3.13 Å)", "Ti2": "7 Ni (1 at 2.52, 3 at 2.61 and 3 at 2.68 Å), 1 Cu at 2.59 Å and 6 Al (3 at 2.94 and 3 at 2.95 Å)", "Ni1": "3 Al at 2.41 Å, 4 Ti (1 at 2.49 and 3 at 2.61 Å) and 4 Ni (1 at 2.52 and 3 at 2.67 Å)", "Ni2": "3 Al at 2.37 Å, 1 Ni at 2.52 Å, 4 Ti (1 at 2.57 and 3 at 2.68 Å) and 3 Cu at 2.64 Å", "Ni3": "3 Al at 2.42 Å, 1 Cu at 2.47 Å, 4 Ti (1 at 2.52 and 3 at 2.59 Å) and 3 Ni at 2.67 Å", "Cu": "3 Al at 2.45 Å, 4 Ni (1 at 2.47 and 3 at 2.64 Å) and 4 Ti (1 at 2.59 and 3 at 2.66 Å)", "Al1": "6 Ni (3 at 2.41 and 3 at 2.42 Å) and 6 Ti (3 at 2.95 and 3 at 2.97 Å)", "Al2": "3 Ni at 2.37 Å, 3 Cu at 2.45 Å and 6 Ti (3 at 2.94 and 3 at 3.13 Å)"}, "shortest_distances_of_other_pairs_Å": {"Al–Al": 3.63}, "lowest_mixture_of_other_formulas": [{"formula": "Ni2TiAl", "space_group": "Fm-3m", "share_of_atoms": 0.5, "formation_energy_eV_per_atom": -0.636, "structure_is_from": "the Materials Project"}, {"formula": "TiNiCuAl", "space_group": "F-43m", "share_of_atoms": 0.5, "formation_energy_eV_per_atom": -0.502, "structure_is_from": "Alexandria"}], "energy_above_that_mixture_meV_per_atom": 61}, "structure": {"cell": {"a": 4.02, "c": 7.579}, "sites": [["Ti", "1a", 0, 0, 0], ["Ti", "1b", "1/3", "2/3", 0.4851], ["Ni", "1a", 0, 0, 0.3282], ["Ni", "1a", 0, 0, 0.661], ["Ni", "1b", "1/3", "2/3", 0.153], ["Cu", "1b", "1/3", "2/3", 0.8272], ["Al", "1c", "2/3", "1/3", 0.2441], ["Al", "1c", "2/3", "1/3", 0.7225]], "relaxed_in": "r²SCAN", "before_relaxation": {"source": "a calculated one from the Open Quantum Materials Database", "space_group": "P3m1", "cell": {"a": 4.047, "c": 7.586}, "sites": [["Ti", "1a", 0, 0, 0], ["Ti", "1b", "1/3", "2/3", 0.4855], ["Ni", "1a", 0, 0, 0.3277], ["Ni", "1a", 0, 0, 0.6596], ["Ni", "1b", "1/3", "2/3", 0.1531], ["Cu", "1b", "1/3", "2/3", 0.8283], ["Al", "1c", "2/3", "1/3", 0.2416], ["Al", "1c", "2/3", "1/3", 0.7294]]}}, "notes_on_the_results": {"notes": ["No lower state came from starting with parallel or opposed spins."]}, "run_times": {"relaxation_and_ground_state": ["The learned potential PET-OMat, first guess at the structure, which DFT may not use (8 atoms): 9 s on 4 vCPUs (AMD EPYC).", "r²SCAN single point, 9 runs (8 atoms): from 8 s (500 k-points, light settings) to 20 s (1,029 k-points) on 4 vCPUs (AMD EPYC), summing to 2.0 min.", "r²SCAN single point, 4 runs (16 atoms, spin-polarised, light settings): from 11 s (225 k-points) to 34 s (250 k-points) on 16 vCPUs (AMD EPYC), summing to 80 s.", "r²SCAN relaxation (8 atoms, 405 k-points, 5 steps): 28 s on 4 vCPUs (AMD EPYC).", "r²SCAN single point with band energies (8 atoms, 576 k-points, bands at 257 k-points): 12 s on 16 vCPUs (AMD EPYC).", "Together these used 35 vCPU-minutes."]}}